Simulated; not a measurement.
{"step": "CH3CH2CHC* → CH3CHCHC* + H*", "face": "TiSi(210)", "about": "Part of a network of reactions for the thermal atomic layer deposition of TiSi on itself. The slab was cut from the crystal at rev-vdW-DF2's lattice (a = 6.520, b = 3.632, c = 4.994 Å), and is 8.2 Å thick, with its lowest 56% of atoms held and Si outermost. In rev-vdW-DF2 it had the lowest surface energy of 38 endings of 9 low-index faces that aren't polar, each in its smallest cell, at chemical potentials midway between those of the film's equilibria with its two neighbouring solids. In rev-vdW-DF2's tests of this slab with Cl, CO and an adatom, a finer k-mesh than the energies' moved an energy of adsorption by up to 0.005 eV (0.3%), a wider cell (where the site was the same) by 0.006 eV (0.4%), and more held layers by 0.03 eV (1.6%), where the percentages are of those energies' mean size.", "method": "Plane-wave PAW DFT in our DFT code. rev-vdW-DF2 made the structures and vibrations, from starts that learned potentials proposed, and r²SCAN+rVV10, optB88-vdW and RPBE are single points on those structures. optB88-vdW is close kin to rev-vdW-DF2, so their agreement shows little, and RPBE has no dispersion, so it binds large fragments too weakly. A star marks what is adsorbed. Each fragment is alone in its cell on a clean face, where a film that grows is crowded and rough. Energies are electronic, with no zero-point energy unless they say so. The slab is Ti32Si32, with its lowest 36 atoms held, in a cell of 0.97 nm² by 25 Å, with a dipole correction. Its k-mesh is 2×2 shifted for structures and 3×3 shifted for energies, which are extrapolated from a Gaussian smearing of 0.2 eV. Each energy had a search for lower electronic states. rev-vdW-DF2's also tested for a magnet, and the other methods have spin only where it found one. Wavenumbers are with the slab held still, so by the reduced mass the stretch of a bond to one of its atoms is too low, by up to about half where that atom is much the lighter. Reactants and products are each at their lowest found, and apart, from runs that aren't among those timed here. Atoms count as bonded within 1.22 times the sum of their covalent radii plus 0.1 Å, and hollows of different stacking aren't told apart.", "search": "The learned potential PET-MAD began 18 scans and 40 guesses with the bonds half made, and refined the lowest, which it also tried at 24 other places. Another learned potential climbed from 32 copies of the lowest tops. DFT tried 4 of the lowest paths, and a lower one may exist. Moves between sites and conformers are taken to be faster than the step. One calculator jumped between all these structures, which is the likely cause of any warning on its trajectory's energy.", "known_errors": ["Against 15 barriers of small molecules on Ru, Rh, Ir and NiAl, derived from measurements (three are those of functionals that match molecular beams, one of them RPBE), the mean absolute error was 0.41 eV (46% of the mean size) in rev-vdW-DF2, 0.50 (55%) in r²SCAN+rVV10, 0.35 (39%) in optB88-vdW and 0.16 (18%) in RPBE. On average rev-vdW-DF2 put the 7 from the gas 0.56 eV (77%) too low, the 5 splittings on the surface 0.29 eV (31%) too low and the 3 recombinations 0.28 eV (22%) too high. In rev-vdW-DF2, 29 differences between them of over 0.2 eV (0.87 on average) were 58% off, and 86% had the right sign. So rev-vdW-DF2 missed our pass mark (0.2 eV and 25%, with differences under 50% off and 85% right in sign). RPBE met it. Trends between faces are barely tested. No measured case had a halogen, a precursor or a large ligand, or was on Mo or a silicide.", "A random 162 steps were searched again on PET-MAD alone, about three times as hard and from another seed. In rev-vdW-DF2 its top was over 0.1 eV lower (about 14% of a typical barrier) in 24, and that much higher in 11. Only 10 of the lower ones were converged saddles that lead to the products, and those were at most 0.5 eV lower.", "As a test of the program alone, VASP made r²SCAN+rVV10 single points on the same structures for 1099 steps of smaller fragments without spin. Its barriers differed from our DFT code's by a mean 0.004 eV (0.6% of their mean size), and by at most 0.03."], "outcome": "The top is a saddle that was converged on DFT's forces, with a negative curvature along its mode. DFT relaxations from its two sides gave the structures before and after it. Those could stop at 0.05 eV/Å, so either may be a shelf and no true minimum.", "top_above_the_reactants_eV": {"rev-vdW-DF2": 0.37, "r²SCAN+rVV10": 0.37, "optB88-vdW": 0.44, "RPBE": 0.45, "range": "0.08 eV, 20% of their mean size (0.07 eV without RPBE)"}, "reaction_energy_eV": {"rev-vdW-DF2": -0.03, "r²SCAN+rVV10": -0.04, "optB88-vdW": 0.0, "RPBE": 0.08, "range": "0.12 eV, of values near zero (0.04 eV without RPBE)", "signs": "differ, but only by RPBE's"}, "rates": {"about": "By transition-state theory, at kT/h over the highest in free energy of the top and the two sides, with no tunnelling, diffusion or count of equivalent paths. Where two fragments meet, a constant is per site, and is to be multiplied by both coverages. The adsorbate's atoms vibrate harmonically on a rigid slab, with imaginary modes and those under 50 cm⁻¹ raised to that, which understates the entropy of what is loosely bound.", "°C": [200, 300, 400], "forward": {"rev-vdW-DF2_zero_point_change_to_the_top_eV": -0.13, "rev-vdW-DF2_prefactor_over_the_top_at_300_°C_per_s": "1.9e+12", "log10_rate_constant_per_s": {"rev-vdW-DF2": [9.6, 10.1, 10.5], "r²SCAN+rVV10": [9.7, 10.2, 10.5], "optB88-vdW": [8.9, 9.5, 10.0], "RPBE": [8.8, 9.5, 9.9], "range": [0.9, 0.7, 0.6], "range_without_RPBE": [0.8, 0.7, 0.5]}}, "backward": {"rev-vdW-DF2_zero_point_change_to_the_top_eV": -0.02, "rev-vdW-DF2_prefactor_over_the_top_at_300_°C_per_s": "5.4e+12", "log10_rate_constant_per_s": {"rev-vdW-DF2": [8.6, 9.3, 9.9], "r²SCAN+rVV10": [8.5, 9.3, 9.8], "optB88-vdW": [8.2, 9.1, 9.6], "RPBE": [8.9, 9.6, 10.1], "range": [0.7, 0.5, 0.5], "range_without_RPBE": [0.4, 0.2, 0.3]}}}, "in_rev-vdW-DF2": {"apart": {"CH3CH2CHC*": "C to 1 Si and 2 Ti; C to 1 Ti", "CH3CHCHC*": "C to 1 Si and 2 Ti; C to 1 Ti (×2)", "H*": "H to 1 Si and 2 Ti"}, "along_the_path": {"before": {"eV_against_the_top_on_the_structures_mesh": -0.36, "parting_C4–H6_Å": 1.15, "bonded": "C to 1 Si and 2 Ti; C to 1 Ti (×2); H to 1 Ti"}, "top": {"eV_against_the_top_on_the_structures_mesh": 0.0, "parting_C4–H6_Å": 1.62, "bonded": "C to 1 Si and 2 Ti; C to 1 Ti (×2); H to 1 Si and 1 Ti"}, "after": {"eV_against_the_top_on_the_structures_mesh": -0.04, "parting_C4–H6_Å": 2.03, "bonded": "C to 1 Si and 2 Ti; C to 1 Ti (×2); H to 1 Si and 1 Ti"}}, "at_the_top": {"bonds_to_the_slab_Å": {"C1–Si(s)": [1.89], "C1–Ti(s)": [2.09, 2.19], "C2–Ti(s)": [2.31], "C4–Ti(s)": [2.44], "H6–Si(s)": [1.8], "H6–Ti(s)": [1.84]}, "own_bonds_Å": {"C1–C2": 1.41, "C2–C4": 1.42, "C4–C7": 1.51}, "bader_charge_e": -1.68, "bader_charges_e": {"C1": -1.27, "C2": -0.11, "C4": -0.13, "C7": 0.04}, "work_function_eV": {"clean": 4.59, "with_it": 4.11}, "d_band_centre_of_the_bonded_atoms_when_clean_eV": 1.05, "largest_move_of_a_slab_atom_Å": 0.21, "wavenumbers_cm-1": "650i 75 136 176 248 256 331 348 460 475 610 704 853 915 958 1041 1081 1170 1237 1279 1363 1417 1434 1442 1463 2939 2971 2987 3001 3015", "structure_Å": "C1 0.00 0.00 0.79; C2 -0.82 -0.58 1.79; H3 -1.70 -0.02 2.11; C4 -0.73 -1.93 2.22; H5 0.26 -2.40 2.17; H6 -1.44 -2.89 1.12; C7 -1.65 -2.44 3.31; H8 -1.70 -3.53 3.32; H9 -2.67 -2.04 3.19; H10 -1.27 -2.11 4.30; Ti(s) -0.18 1.37 -0.77; Ti(s) -0.87 -1.74 -0.21; Si(s) 1.58 -0.72 0.04; Si(s) -2.46 -3.83 -0.02"}}, "run_times": ["a search for a fragment's poses with the learned potential PET-MAD (74 atoms): 450 s on 16 vCPUs (AMD EPYC).", "a search for a step's saddles with the learned potential PET-MAD (74 atoms): 436 s on 16 vCPUs (AMD EPYC).", "rev-vdW-DF2 search for a saddle and its ends in our DFT code, with the learned potential PET-MAD choosing the steps, 2 runs (74 atoms): 194 to 1,167 s each on 16 vCPUs (AMD EPYC, Intel Xeon).", "rev-vdW-DF2 relaxation of a slab in our DFT code (64 atoms): 52 s on 16 vCPUs (Intel Xeon).", "rev-vdW-DF2 single point on a slab in our DFT code, with a search for lower electronic states, 3 runs (64 to 74 atoms): 60 to 270 s each on 16 vCPUs (AMD EPYC, Intel Xeon).", "r²SCAN+rVV10 single point on a slab in our DFT code, with a search for lower electronic states, 2 runs (64 to 74 atoms): 82 to 346 s each on 16 vCPUs (AMD EPYC, Intel Xeon).", "optB88-vdW single point on a slab in our DFT code, with a search for lower electronic states, 2 runs (64 to 74 atoms): 46 to 72 s each on 16 vCPUs (AMD EPYC, Intel Xeon).", "RPBE single point on a slab in our DFT code, with a search for lower electronic states, 2 runs (64 to 74 atoms): 32 to 60 s each on 16 vCPUs (Intel Xeon).", "searches for saddles and their ends with a learned potential, and not DFT (74 atoms): 18 s on one shared H100.", "rev-vdW-DF2 force constants of an adsorbate by finite differences in our DFT code, 2 runs (74 atoms): 902 to 1,096 s each on 16 vCPUs (AMD EPYC, Intel Xeon)."]}